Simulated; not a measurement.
{"formula": "SrInSn4", "space_group": "F-43m", "property": "optical response and colour of a metal", "method": {"name": "r²SCAN", "program": "dft", "known_error": "In our tests on 21 metals, its reflectance near 633 nm missed the measured one by 4 percentage points in the median, but by 19 to 28 in copper, TiN and AuAl₂, and in an earlier test by 38 in VN."}, "notes": ["The spectrum is that of independent particles, without local fields or spin–orbit coupling. The free electrons' damping isn't calculated, but taken as 0.1 eV. The transitions between bands are smeared by 0.1 eV, and their lifetimes, which would smooth peaks and dips, are left out.", "A reflectance is a flat surface's at normal incidence, and the colour is that of its mirror reflection in daylight. They and ε are means over polarisations. The film is free-standing and has that mean ε, and the sunlight is AM1.5G. The sphere is far smaller than the wavelength, and a value for a range is a mean over photon energy. The dip is the lowest clear local minimum from 390 to 750 nm, and its place is only rough.", "The lowest plasmon is taken as the first energy at which ε₁ rises through zero with an ε₂ under 2, or under 5 if that zero is sharp. The strongest peak of energy loss can lie far higher. Over 8 eV ε₁ often grazes zero, so the plasmon can be many eV wide, and another zero could have counted. Its energy hasn't been tested against measurement.", "The remaining notes are on the crystal's structure and ground state.", "r²SCAN puts grey tin, the reference for Sn, about 0.1 eV per atom too far below white tin, the metal (against the real difference in Mehl et al., arXiv:2010.07168). So a metal's formation energy can be about 0.1 eV too high for each Sn atom, as our fit to measured intermetallics also finds, with a wide scatter. That changes its energy above the hull only where elemental Sn is a competing phase."], "values": {"unscreened_plasma_energy_of_free_electrons_eV": 4.34, "lowest_plasmon_eV": 12.31, "interband_onset_eV": null, "reflectance_percent": {"450 nm": 75, "550 nm": 74, "633 nm": 76, "650 nm": 77}, "permittivity_at_633_nm": {"ε1": -21, "ε2": 22}, "dip_in_reflectance": {"wavelength_nm": 500, "reflectance_percent": 72}, "interband_ε2": {"0.5 eV": 225, "0.75 eV": 140, "1 eV": 66, "1.25 eV": 40, "1.5 eV": 34, "2 eV": 21, "3 eV": 10, "5 eV": 2.6}, "plasmonic_quality_−ε1/ε2_at_633_nm": 0.97, "colour_CIELAB": {"L*": 89, "a*": 2, "b*": 0, "C*": 2}, "sunlight_absorbed_by_an_opaque_piece_percent": 21, "daylight_through_a_10_nm_film_percent": 18, "absorption_of_a_small_sphere_in_water_um2_per_um3": {"400 to 700 nm": 10, "700 to 1350 nm": 2.1}, "mean_interband_ε2_from_800_to_2500_nm": 90}, "structure": {"cell": {"a": 8.909}, "sites": [["Sr", "4a", 0, 0, 0], ["In", "4c", 0.25, 0.25, 0.25], ["Sn", "16e", 0.6258, 0.6258, 0.6258]], "relaxed_in": "r²SCAN", "starting_structure": "a calculated one from the Alexandria database"}, "ground_state": {"method": "r²SCAN", "program": "dft", "energy_above_hull_meV_per_atom": 147, "magnetic_order": "none"}, "notes_on_the_results": {"notes": ["With the transitions between bands, the lowest plasmon lies at 12.31 eV, where the mean ε₁ rises through zero and ε₂, with the free electrons' part, is 0.14.", "The mean ε₂ of the transitions between bands is already over 1 at 0.3 eV, the lowest energy that is looked at, so no onset is given. A clear window, in which it stays under 1 just above the plasmon, is looked for only where the plasmon lies under 5 eV.", "The absorption of a small sphere of it in water has no strong, clear peak between 0.5 and 5 eV, but rises to 143 μm² per μm³ by 5 eV. The sphere's plasmon needs ε₁ near −3.5 and a small ε₂.", "The remaining notes are on the crystal's structure and ground state.", "Another structure of this formula, one from Alexandria in space group Immm, lies 101 meV per atom below the crystal."]}, "run_times": {"this_property": ["r²SCAN single point with independent-particle optics (6 atoms, 7×7×7 k-mesh, 94 bands, k·p interpolation between the k-points): 57 s on 4 vCPUs (Intel Xeon)."]}}